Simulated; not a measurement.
{"formula": "Ti6Sn2N", "space_group": "Fm-3m", "property": "magnetic ground state among collinear orders", "method": {"name": "r²SCAN", "program": "dft", "known_error": "On metals with no moment on V to Ni or in an f shell in our tests, it told rightly whether a magnet has a net moment or is an antiferromagnet in 4 of 7, gave moments to 7 of 18 that have no magnetic order, and made weak magnets' moments several times too large. Its competing phases and elements may have used any of our builds. Put on one zero, their energies agreed within 0.13 meV per atom in nine of ten, but about one magnetic run in fifty ended in another state."}, "notes": ["The moments are spins alone, and a site's is that within a sphere whose radius is about 0.4 of its atom's shortest bond.", "The values with spin–orbit coupling rest on a further run, with no atom moved and the spins started along c. All the others leave it out."], "caution": "Some of these results are doubtful; see the notes after them.", "values": {"magnetic_order": "antiferromagnetic", "kind_of_order_is_decided_in_this_method": false, "net_moment_μB_per_formula_unit": 0.0, "site_moments_μB": {"Ti": [0.41, -0.41, 0.23, -0.23]}, "with_spin_orbit": {"sizes_of_spin_moments_μB": {"Ti": {"from": 0.23, "to": 0.41}}}, "without_it_on_the_same_k_points": {"sizes_of_spin_moments_μB": {"Ti": {"from": 0.23, "to": 0.41}}}, "list_of_orders": [{"order": "spins opposed in all of the Ti–Ti pairs at 2.91 Å, 2/3 at 4.11 Å, none at 4.21 Å, all at 4.26 Å and none at 4.29 Å (0.3 μB on only 2/3 of the Ti)", "energy_meV_per_magnetic_atom": -8.1}, {"order": "spins opposed in none of the Ti–Ti pairs at 2.83 Å, all at 2.91 Å, half at 4.11 Å, none at 4.21 Å, all at 4.26 Å and none at 4.29 Å", "energy_meV_per_magnetic_atom": -6.7}, {"order": "spins opposed in none of the Ti–Ti pairs at 2.83 Å, all at 2.91 Å, half at 4.11 Å, all at 4.21 Å, half at 4.26 Å and all at 4.29 Å", "energy_meV_per_magnetic_atom": -3.4}, {"order": "no moments", "energy_meV_per_magnetic_atom": 0}]}, "structure": {"cell": {"a": 8.333}, "sites": [["Ti", "24e", 0.2544, 0, 0], ["Sn", "8c", 0.25, 0.25, 0.25], ["N", "4a", 0, 0, 0]], "relaxed_in": "r²SCAN", "starting_structure": "a calculated one from the Alexandria database"}, "ground_state": {"method": "r²SCAN", "program": "dft", "energy_above_hull_meV_per_atom": 55}, "notes_on_the_results": {"notes": ["By their coarse meshes of k-points, the list's energies can be several meV off.", "The crystal's relaxation began in space group I4/mmm with 9 atoms in the primitive cell, and ended within 0.03 Å of the higher symmetry of space group Fm-3m.", "The crystal lies 55 meV per atom above another structure of this formula, one from OQMD in space group P-3m1.", "The magnetic order is undecided, since the lowest states are too close to rank with confidence. One of them has a net moment of 1.1 μB per formula unit, and the values are for another. Spins are opposed in 2/3 of the Ti–Ti pairs at 2.89 Å and in none at 3.00 Å. The pairs that N bridges at over 140° are Ti–N–Ti at 4.23 Å (180°) and 4.25 Å (180°), all parallel. Only some starts reach its moments, and DFT often gives such a metal moments that the real one lacks, so this one's may not be real.", "This is the lowest state found from 24 collinear starts. The list's distances and energies, per Ti, are from rougher runs with fewer k-points, on the structure to which parallel spins first relaxed. The order that ends lowest has all at 2.83 Å, half at 2.91 Å, 3/4 at 4.11 Å, none at 4.21 Å, half at 4.26 Å and none at 4.29 Å opposed. With the two compared states relaxed and with the full k-points, this state lies 1.7 meV per Ti below parallel spins.", "Parallel spins gain 8.5 meV per Ti over the state without moments, to which they first led, when they are relaxed from the opposed order's symmetrised structure and larger moments. That shifts atoms by up to 0.16 Å, and the gain includes any tilts or other moves that come with it. The comparison of the orders is with that state.", "In its magnetic order, a distortion shifts atoms by up to 0.01 Å, which is averaged out in the structure that is given."]}}